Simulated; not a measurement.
{"formula": "Na2Ge3P3", "space_group": "C2/m", "property": "orbital make-up of the electronic states", "method": {"name": "r²SCAN, with Löwdin's projections of the states", "program": "our DFT code", "known_error": "In our tests on 61 crystals, our DFT code and VASP agreed within 0.05 eV on a centre and 1 point on a share nine times in ten, but another choice of orbitals often changes a share by 10 to 60% of itself, and typically moves a centre by 0.1 eV, or by 0.3 for an early metal's d and 0.7 for a metal's p."}, "notes": ["Our DFT code projects the states on free atoms' orbitals, made orthogonal by Löwdin's method, and our own script averages over energy, so counts and shares are approximate.", "A shell's centre is the mean energy of the middle 80% of its filled states, over all its element's atoms, and its marks are the means around their 10% and 90% points. Its count includes its share of the bonds, so a formally empty shell has one too.", "Energies are from the valence-band top, and states are counted down to −17 eV. A shell may have gaps between its marks, so its centre is a mean and needn't be a level. Weight in a distant band can pull a mark far out, and the centre too.", "The shares of the highest filled and the lowest empty state are means over any states that are degenerate with them. Those within 0.3 eV can differ, since a flatter band nearby can outweigh that state.", "The rest of the states lies in shells that aren't named, such as most elements' outer s, or in no orbital, as between the atoms. Most metals' empty p shells aren't projected on, so their neighbours' counts and shares take in part of that weight.", "The remaining notes are on the crystal's structure and ground state.", "The gap in r²SCAN is typically 20 to 30% too narrow, by our tests."], "values": {"filled_shells": {"Ge 4s": {"electrons_per_atom": 1.4, "centre_eV": -8.57, "lower_mark_eV": -12.7, "upper_mark_eV": -3.2}, "Ge 4p": {"electrons_per_atom": 2.6, "centre_eV": null, "lower_mark_eV": null, "upper_mark_eV": -1.0}, "P 3p": {"electrons_per_atom": 3.8, "centre_eV": -2.78, "lower_mark_eV": -6.9, "upper_mark_eV": -0.9}}, "shares_within_0.3_eV_of_the_valence_band_top_percent": {"P 3p": 50, "Ge 4p": 38, "Ge 4s": 8, "the rest": 5}, "shares_within_0.3_eV_of_the_conduction_band_bottom_percent": {"P 3p": 34, "Ge 4s": 24, "Ge 4p": 22, "the rest": 20}, "shares_of_the_highest_filled_state_percent": {"P 3p": 46, "Ge 4p": 41, "Ge 4s": 9, "the rest": 3}, "shares_of_the_lowest_empty_state_percent": {"P 3p": 32, "Ge 4s": 24, "Ge 4p": 22, "the rest": 22}}, "structure": {"cell": {"a": 17.614, "b": 3.615, "c": 11.374, "beta": 93.06}, "sites": [["Na", "4i", 0.1531, 0, 0.0345], ["Na", "4i", 0.1674, 0, 0.3608], ["Ge", "4i", 0.01, 0, 0.207], ["Ge", "4i", 0.0433, 0, 0.5885], ["Ge", "4i", 0.3273, 0, 0.2376], ["P", "4i", 0.2522, 0, 0.804], ["P", "4i", 0.373, 0, 0.4373], ["P", "4i", 0.4356, 0, 0.1288]], "relaxed_in": "r²SCAN", "starting_structure": "a calculated one from the Open Quantum Materials Database"}, "ground_state": {"method": "r²SCAN", "program": "our DFT code", "energy_above_hull_meV_per_atom": 0, "magnetic_order": "none"}, "notes_on_the_results": {"notes": ["Part of Ge 4p lies far down, among the s bands, which pull its lower mark down to −10.5 eV, and can pull its centre too, which comes out at −3.94 eV, so neither is given as a value."]}, "run_times": {"this_property": ["Our DFT code, r²SCAN single point with density of states (16 atoms, 147 k-points, 1,280-point k-mesh for the density of states): 72 s on 16 vCPUs (AMD EPYC)."]}}